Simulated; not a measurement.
{"formula": "KPdCl3", "space_group": "C2/m", "property": "relaxed structure and formation energy", "method": {"name": "r²SCAN+rVV10", "program": "dft"}, "notes": ["A learned potential took the relaxation's first steps, and DFT finished it. No distortion of lower symmetry was looked for, except any that an order of spins or orbitals brings, so the crystal may be unstable against one.", "The hull is built from a list of measured and predicted phases of these elements, in the same method. Most of those were relaxed by a learned potential and then loosely by DFT, which in a few left the potential's cell as it was.", "In our tests the cohesive energies of 22 transition metals missed by 0.4 eV per atom on average, and a compound carries its elements' errors in proportion.", "A label such as Cl1 counts that element's sites, in the structure's order.", "The formation energy is relative to bcc K, fcc Pd (ferromagnetic in r²SCAN+rVV10, unlike the real metal; the moments lower that metal by about 10 meV per Pd atom) and Cl₂ molecules.", "In our tests on compounds of Rh, Ir, Pd, Pt or Au with oxygen or a halogen, the gap in r²SCAN+rVV10 was typically 30 to 50% narrower than HSE06's, which may itself be too wide."], "structure": {"cell": {"a": 11.404, "b": 10.179, "c": 5.052, "beta": 101.85}, "sites": [["K", "4i", 0.1335, 0, 0.7877], ["Pd", "4g", 0, 0.3339, 0], ["Cl", "4i", 0.3982, 0, 0.7302], ["Cl", "8j", 0.1124, 0.1784, 0.2659]], "relaxed_in": "r²SCAN+rVV10", "before_relaxation": {"source": "a calculated one from the Alexandria database", "space_group": "C2/m", "cell": {"a": 12.05, "b": 10.308, "c": 5.391, "beta": 105.21}, "sites": [["K", "4i", 0.1363, 0, 0.8052], ["Pd", "4g", 0, 0.3335, 0], ["Cl", "4i", 0.3983, 0, 0.7404], ["Cl", "8j", 0.1085, 0.1779, 0.264]]}}, "values": {"formation_energy_eV_per_atom": -1.299, "energy_above_hull_meV_per_atom": 76, "cohesive_energy_eV_per_atom": 3.16, "band_gap_eV": 1.65, "gap_is_direct": false, "least_direct_gap_eV": 1.7, "density_g_per_cm3": 2.91, "volume_Å3_per_atom": 28.7, "magnetic_order": "none", "dimensions_of_bonding": 3, "is_polar": false, "nearest_neighbours_Å": {"Pd–Cl": 2.29, "K–Cl": 3.07}, "neighbours": {"K": "7 Cl at 3.07 to 3.30 Å", "Pd": "4 Cl (2 at 2.29 and 2 at 2.33 Å) [PdCl₄ square]", "Cl1": "2 Pd at 2.33 Å (93° apart) and 1 K at 3.09 Å", "Cl2": "1 Pd at 2.29 Å and 3 K (1 at 3.07, 1 at 3.17 and 1 at 3.30 Å)"}, "shortest_distances_of_other_pairs_Å": {"Pd–Pd": 3.38, "K–K": 3.75, "K–Pd": 3.96}, "lowest_mixture_of_other_formulas": [{"formula": "K2PdCl4", "space_group": "P4/mmm", "share_of_atoms": 0.7, "formation_energy_eV_per_atom": -1.659, "structure_is_from": "the Materials Project"}, {"formula": "PdCl2", "space_group": "P2_1/c", "share_of_atoms": 0.3, "formation_energy_eV_per_atom": -0.712, "structure_is_from": "the Materials Project"}], "energy_above_that_mixture_meV_per_atom": 76}, "notes_on_the_results": {"notes": ["Through its 4 Cl, Pd shares an edge with 1 Pd. That count leaves out K.", "Another structure of this formula, one built by analogy in space group Ibam, lies 30 meV per atom below the crystal. That structure has a formation energy of −1.329 eV per atom and 25.6 Å³ per atom, and is listed with 20 atoms in its primitive cell. On its own mesh of k-points, that structure's gap is 1.5 eV in r²SCAN+rVV10.", "No moments survive from a start with parallel spins.", "The band gap is indirect, from a point near k = (0.02, 0.47, 0.5) to the zone-boundary point k = (1, 0, −0.5). The least direct gap lies at the zone-boundary point k = (1, 0, −0.5). Here k is in the reciprocal axes of the conventional cell."], "on_the_method": {"known_error": "On compounds with a large volume per atom in our tests, it missed measured formation enthalpies by 0.06 eV per atom and volumes by 1.7% on average. Its competing phases and elements may have used any of our builds. Put on one zero, their energies agreed within 0.13 meV per atom in nine of ten, but about one magnetic run in fifty ended in another state."}}, "run_times": {"relaxation_and_ground_state": ["The learned potential PET-MAD, first guess at the structure, which DFT may not use (10 atoms): 15 s on 4 vCPUs (AMD EPYC).", "r²SCAN+rVV10 single point (10 atoms, 36 k-points, spin-polarised): 17 s on 4 vCPUs (Intel Xeon).", "r²SCAN+rVV10 single point (10 atoms, 144 k-points): 13 s on 16 vCPUs (Intel Xeon).", "r²SCAN+rVV10 relaxation (10 atoms, 36 k-points, 6 steps): 9 s on 16 vCPUs (Intel Xeon).", "r²SCAN+rVV10 single point with band energies, 2 runs (10 atoms, 36 k-points): 4 s (bands at 47 k-points) and 17 s (bands at 94 k-points) on 16 vCPUs (Intel Xeon).", "r²SCAN+rVV10 single point with band energies (10 atoms, 36 k-points, bands at 34 k-points): 16 s on 4 vCPUs (Intel Xeon).", "Together these used 15 vCPU-minutes."]}}